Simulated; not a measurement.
{"formula": "Ag3PO4", "space_group": "Pmn2_1", "property": "dielectric response", "method": {"name": "r²SCAN perturbation theory, at 0 K", "program": "dft", "known_error": "In our tests against measurements, in r²SCAN, electronic permittivities under 5, in transition metals' compounds, were typically 10% off (4 crystals), and static ones under 20 were 4% off (85, mostly measured at room temperature)."}, "notes": ["In our tests on crystals that have gaps under 1.5 eV and no Pb or Bi, the electronic permittivity was up to 40% off.", "The indices and the reflectance, at normal incidence, hold well below the gap and above the vibrations, and the polarisability is by Clausius and Mossotti's relation. A single permittivity is a mean over directions, and the single index and the reflectance follow from the mean electronic permittivity. The principal indices are listed lowest first, and the birefringence is their spread.", "Tensors have x along a and y in the plane of a and b, and a Born tensor is that of the atom at its site's listed position, with a row for each direction of the field. An element's sites are numbered in the structure's order.", "The listed frequencies are harmonic, at Γ and transverse, with each degenerate set given once. Stability away from Γ wasn't calculated.", "The static permittivity is for a cell that keeps its shape, so it leaves out any part from a piezoelectric strain.", "The remaining notes are on the crystal's structure and ground state.", "r²SCAN puts Cu's and Ag's filled d levels too high, so such a compound's gap is typically 0.8 to 1.5 eV too narrow, and can close."], "caution": "Some of these results are doubtful; see the notes after them.", "values": {"static_permittivity": 10.5, "electronic_permittivity": 4.03, "ionic_permittivity": 6.43, "refractive_index": 2.01, "principal_refractive_indices": [1.987, 2.005, 2.027], "birefringence": 0.04, "reflectance_below_the_gap": 0.112, "electronic_polarisability_Å3_per_formula_unit": 13.5, "static_permittivity_tensor": [[11.2, 0, 0], [0, 9.59, 0], [0, 0, 10.6]], "electronic_permittivity_tensor": [[4.11, 0, 0], [0, 3.95, 0], [0, 0, 4.02]], "born_charges_e": [{"site": "Ag1", "mean": 1.33, "tensor": [[1.61, 0, 0], [0, 1.22, 0.01], [0, 0.02, 1.15]]}, {"site": "Ag2", "mean": 1.35, "tensor": [[1.17, 0.08, -0.06], [0.05, 1.55, -0.04], [0.01, -0.11, 1.32]]}, {"site": "P", "mean": 3.49, "tensor": [[3.65, 0, 0], [0, 3.54, 0.01], [0, -0.34, 3.29]]}, {"site": "O1", "mean": -1.84, "tensor": [[-1.2, 0, 0], [0, -2.69, -0.53], [0, -0.37, -1.63]]}, {"site": "O2", "mean": -1.87, "tensor": [[-1.62, 0, 0], [0, -1.44, 0.22], [0, 0.2, -2.55]]}, {"site": "O3", "mean": -1.91, "tensor": [[-2.39, 0.43, -0.48], [0.46, -1.87, 0.13], [-0.4, 0.08, -1.46]]}], "infrared_active_frequencies_cm-1": [28, 37, 43, 45, 61, 74, 78, 85, 85, 100, 111, 129, 141, 152, 184, 199, 221, 233, 246, 269, 412, 424, 431, 527, 530, 533, 549, 553, 916, 920, 941, 973, 981, 984, 1002], "permittivity_that_each_adds": [0.32, 0.36, 0.05, 0.1, 0.0, 0.01, 0.31, 0.04, 0.01, 0.52, 0.0, 1.3, 1.23, 0.93, 0.08, 0.02, 0.0, 0.0, 0.23, 0.15, 0.0, 0.0, 0.0, 0.07, 0.02, 0.09, 0.08, 0.01, 0.0, 0.0, 0.18, 0.0, 0.13, 0.13, 0.03], "other_optical_frequencies_cm-1": [22, 29, 65, 98, 134, 228, 248, 412, 542, 969], "highest_polar_longitudinal_frequency_cm-1": 1049}, "measured": ["Measured on Ag3PO4 (cubic H2_1, P-43n): refractive index 1.975 (at 589 nm).", "Measured on Ag3PO4 (P-43n): refractive index 1.975 (powder, at 589 nm, grain immersion in index oils)."], "structure": {"cell": {"a": 6.737, "b": 6.17, "c": 5.415}, "sites": [["Ag", "2a", 0, 0.1896, 0], ["Ag", "4b", 0.2128, 0.2924, 0.4663], ["P", "2a", 0, 0.7933, 0.4612], ["O", "2a", 0, 0.0129, 0.5976], ["O", "2a", 0, 0.8275, 0.179], ["O", "4b", 0.1872, 0.6629, 0.5385]], "relaxed_in": "r²SCAN", "starting_structure": "a calculated one from the Open Quantum Materials Database"}, "ground_state": {"method": "r²SCAN", "program": "dft", "energy_above_hull_meV_per_atom": 24, "magnetic_order": "none"}, "notes_on_the_results": {"notes": ["The least direct gap is only 0.70 eV in r²SCAN, whose gaps are usually too narrow, so the electronic permittivity and the figures that grow with it may be too large. In our tests r²SCAN's ε∞ was 7% above measurement in GaAs, but 29% in Cu₂O, whose band edge has d states.", "Of the 6.43 that the ions add to the mean permittivity, 1.30 comes from the vibration at 129 cm⁻¹ (kinetic energy 61% O, 26% Ag and 13% P), 1.23 from that at 141 cm⁻¹ (45% O, 40% Ag and 15% P) and 0.93 from that at 152 cm⁻¹ (63% O, 21% P and 16% Ag). The lowest vibration that adds 0.1 or more is at 28 cm⁻¹ (90% Ag), and adds 0.32. The polar vibrations' mean frequency, weighted by what each adds and taken over inverse squares, is 78 cm⁻¹.", "The lowest optical vibration's kinetic energy is 85% Ag and 14% O, and the highest one's 58% O and 42% P.", "The remaining notes are on the crystal's structure and ground state.", "The crystal lies 24 meV per atom above another structure of this formula, one built by analogy with a form of Ag₃VO₄, in space group C2/c.", "Another structure of this formula, a measured one (COD 1007043) in space group P-43n, lies 12 meV per atom below the crystal."]}, "run_times": {"this_property": ["r²SCAN DFPT Γ-point phonons, permittivity and Born charges with their ground state (16 atoms, 160 k-points, further k-points of its own for the field's response): 4.0 min on 16 vCPUs (Intel Xeon)."]}}